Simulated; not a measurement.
{"formula": "InSbTe3", "space_group": "R3m", "property": "dielectric response", "method": {"name": "r²SCAN perturbation theory for the field, and r²SCAN+rVV10 finite displacements for the vibrations, at 0 K", "program": "dft", "known_error": "In our tests against measurements, in r²SCAN, electronic permittivities of main-group and closed-shell compounds were typically 4% too high (65 crystals), and static ones over 40 were from 6 to 130% too high, the largest worst (8, mostly measured at room temperature)."}, "notes": ["The indices and the reflectance, at normal incidence, hold well below the gap and above the vibrations, and the polarisability is by Clausius and Mossotti's relation. A single permittivity is a mean over directions, and the single index and the reflectance follow from the mean electronic permittivity. The principal indices are listed lowest first, and the birefringence is their spread.", "Tensors have x along a and y in the plane of a and b, and a Born tensor is that of the atom at its site's listed position, with a row for each direction of the field. An element's sites are numbered in the structure's order.", "The listed frequencies are harmonic, at Γ and transverse, with each degenerate set given once. Stability away from Γ wasn't calculated.", "The static permittivity is for a cell that keeps its shape, so it leaves out any part from a piezoelectric strain.", "The remaining notes are on the crystal's structure and ground state.", "Without spin–orbit coupling, a narrow gap in r²SCAN+rVV10 of a compound of Sb, Te, Hg or Tl can be too wide as well as too narrow.", "With spin–orbit coupling a gap in r²SCAN+rVV10 is usually too narrow, so it needn't be nearer the real one than the gap without."], "caution": "Some of these results are doubtful; see the notes after them.", "structure": {"cell": {"a": 4.277, "c": 30.417}, "sites": [["In", "3a", 0, 0, 0], ["Sb", "3a", 0, 0, 0.205], ["Te", "3a", 0, 0, 0.3826], ["Te", "3a", 0, 0, 0.604], ["Te", "3a", 0, 0, 0.8165]], "relaxed_in": "r²SCAN+rVV10", "starting_structure": "a calculated one, made by putting other elements into a structure from the Materials Project or the Crystallography Open Database and relaxing it with the learned potential PET-OMat"}, "values": {"static_permittivity": 71.5, "electronic_permittivity": 23.9, "ionic_permittivity": 47.7, "refractive_index": 4.88, "principal_refractive_indices": [4.416, 5.102, 5.102], "birefringence": 0.686, "reflectance_below_the_gap": 0.436, "electronic_polarisability_Å3_per_formula_unit": 33.9, "static_permittivity_tensor": [[95.0, 0, 0], [0, 95.0, 0], [0, 0, 24.5]], "electronic_permittivity_tensor": [[26.0, 0, 0], [0, 26.0, 0], [0, 0, 19.5]], "born_charges_e": [{"site": "In", "mean": 5.03, "tensor": [[5.64, 0, 0], [0, 5.64, 0], [0, 0, 3.82]]}, {"site": "Sb", "mean": 5.29, "tensor": [[7.08, 0, 0], [0, 7.08, 0], [0, 0, 1.72]]}, {"site": "Te1", "mean": -2.64, "tensor": [[-2.87, 0, 0], [0, -2.87, 0], [0, 0, -2.19]]}, {"site": "Te2", "mean": -4.81, "tensor": [[-5.56, 0, 0], [0, -5.56, 0], [0, 0, -3.3]]}, {"site": "Te3", "mean": -2.87, "tensor": [[-4.29, 0, 0], [0, -4.29, 0], [0, 0, -0.04]]}], "infrared_active_frequencies_cm-1": [38, 67, 69, 107, 114, 129, 150, 169], "permittivity_that_each_adds": [6.05, 34.6, 0.12, 4.2, 0.77, 1.18, 0.78, 0.0], "other_optical_frequencies_cm-1": [], "highest_polar_longitudinal_frequency_cm-1": 170}, "ground_state": {"method": "r²SCAN+rVV10", "program": "dft", "energy_above_hull_meV_per_atom": 15, "magnetic_order": "none"}, "notes_on_the_results": {"notes": ["The least direct gap is only 0.75 eV in r²SCAN, whose gaps are usually too narrow, so the electronic permittivity and the figures that follow from it may be too large. In our tests r²SCAN's ε∞ was 7% above measurement in GaAs, but 29% in Cu₂O, whose band edge has d states.", "Of the 47.7 that the ions add to the mean permittivity, 34.6 comes from the vibration at 67 cm⁻¹ (kinetic energy 54% Te and 44% Sb), 6.05 from that at 38 cm⁻¹ (58% Te, 29% In and 13% Sb) and 4.20 from that at 107 cm⁻¹ (79% Te and 18% Sb). The polar vibrations' mean frequency, weighted by what each adds and taken over inverse squares, is 62 cm⁻¹.", "The lowest optical vibration's kinetic energy is 58% Te, 29% In and 13% Sb, and the highest one's 57% Sb and 37% Te.", "Spin–orbit coupling closes the gap in r²SCAN+rVV10, so these values, which leave it out, may be far off.", "With so narrow a gap the electronic permittivity can be far off."]}, "run_times": {"this_property": ["r²SCAN+rVV10 finite-difference Γ-point phonons with their ground state (5 atoms, 338 k-points): 35 s on 16 vCPUs (AMD EPYC).", "r²SCAN DFPT permittivity and Born charges with their ground state (5 atoms, 338 k-points, 968-point k-mesh for the density and further k-points of its own for the field's response): 3.9 min on 4 vCPUs (Intel Xeon 6975P-C).", "Together these used 25 vCPU-minutes."]}}